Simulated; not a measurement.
{"formula": "NaPu(HF2)2F2", "space_group": "P2_1/c", "property": "magnetic ground state among collinear orders", "method": {"name": "r²SCAN", "program": "dft", "known_error": "On compounds of Ce, Yb and the actinides in our tests, it told rightly whether a magnet has a net moment or is an antiferromagnet in 29 of 41, and gave moments to 30 of 43 that have no magnetic order."}, "notes": ["The moments are spins alone, and a site's is that within a sphere whose radius is about 0.4 of its atom's shortest bond.", "The values with spin–orbit coupling rest on a further run, with no atom moved and the spins started along c. All the others leave it out. A small change in an actinide's spin doesn't show that the coupling matters little.", "A partly filled 5f shell has several states in r²SCAN, and a calculation can end in one that is up to 0.1 eV per atom above the lowest, with another gap and another ranking of the magnetic orders.", "The moments on plutonium are the spins alone, without the orbital moment, which opposes the spin and is usually as large or larger. The real moments on plutonium, and their order, may be quite different, or they may vanish. With five 5f electrons plutonium's real moment is about 1 μB at most, and with six it is zero, so a larger spin here doesn't mean a larger real moment.", "r²SCAN puts the filled 5f levels of plutonium too high and the empty ones too low, so the real gap may be much wider than r²SCAN's, as it was by 1.5 to 2 eV in our tests of three dioxides.", "With spin–orbit coupling a gap in r²SCAN is usually too narrow, so it needn't be nearer the real one than the gap without."], "caution": "Some of these results are doubtful; see the notes after them.", "values": {"magnetic_order": "antiferromagnetic", "kind_of_order_is_decided_in_this_method": true, "net_moment_μB_per_formula_unit": 0.0, "site_moments_μB": {"Pu": [4.43, -4.43]}, "with_spin_orbit": {"sizes_of_spin_moments_μB": {"Pu": 4.28}}, "without_it_on_the_same_k_points": {"sizes_of_spin_moments_μB": {"Pu": 4.43}}, "list_of_orders": [{"order": "the ground state's order (spins opposed in all of the Pu–Pu pairs at 3.98 Å, none at 6.01 Å and none at 6.84 Å)", "energy_meV_per_magnetic_atom": -0.8}, {"order": "spins opposed in all of the Pu–Pu pairs at 3.98 Å, all at 6.01 Å and none at 6.84 Å", "energy_meV_per_magnetic_atom": -0.7}, {"order": "spins opposed in all of the Pu–Pu pairs at 3.98 Å, half at 6.01 Å and all at 6.84 Å", "energy_meV_per_magnetic_atom": -0.7}, {"order": "spins opposed in all of the Pu–Pu pairs at 3.98 Å, half at 6.01 Å and none at 6.84 Å", "energy_meV_per_magnetic_atom": -0.6}, {"order": "parallel spins", "energy_meV_per_magnetic_atom": 0}]}, "structure": {"cell": {"a": 3.978, "b": 6.844, "c": 9.886, "beta": 107.91}, "sites": [["Na", "2a", 0, 0, 0], ["Pu", "2d", 0.5, 0, 0.5], ["H", "4e", 0.4749, 0.0984, 0.816], ["F", "4e", 0.0248, 0.1742, 0.5533], ["F", "4e", 0.3792, 0.5154, 0.7503], ["F", "4e", 0.3779, 0.1652, 0.9002]], "relaxed_in": "r²SCAN", "starting_structure": "a calculated one from the Alexandria database"}, "ground_state": {"method": "r²SCAN", "program": "dft", "energy_above_hull_meV_per_atom": 70}, "notes_on_the_results": {"notes": ["By their coarse meshes of k-points, the list's energies can be several meV off.", "The lowest orders that were compared lie within 1 meV per magnetic atom of each other, so in this method the crystal would order only below about 10 K, if at all, unless other pairs of spins couple more strongly.", "Spins are opposed in all of the Pu–Pu pairs at 3.98 Å. The spins form alternating (100) layers, 3.8 Å apart.", "This is the lowest state found from eight collinear starts. The list's distances and energies, per Pu, are from rougher runs with fewer k-points, on the structure relaxed from parallel spins. With the full k-points, and relaxed only where that promised a gain, this state lies 0.7 meV per Pu below parallel spins. Relaxing this order promised next to no gain, so its structure is the one to which the parallel start relaxed. The list leaves out further states, from −0.2 up.", "The ground state's band edges weren't searched for again with spin–orbit coupling, so its gap with that may be too wide."]}}